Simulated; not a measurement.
{"formula": "Cd2NpI8", "space_group": "C2/m", "property": "magnetic ground state among collinear orders", "method": {"name": "r²SCAN+rVV10", "program": "dft", "known_error": "On compounds of Ce, Yb and the actinides in our tests, it told rightly whether a magnet has a net moment or is an antiferromagnet in 29 of 41, and gave moments to 30 of 43 that have no magnetic order."}, "notes": ["The moments are spins alone, and a site's is that within a sphere whose radius is about 0.4 of its atom's shortest bond.", "A label such as I1 counts that element's sites, in the structure's order.", "A partly filled 5f shell has several states in r²SCAN, and a calculation can end in one that is up to 0.1 eV per atom above the lowest, with another gap and another ranking of the magnetic orders.", "The moments on neptunium are the spins alone, without the orbital moment, which opposes the spin and is usually as large or larger. The real moments on neptunium, and their order, may be quite different, or they may vanish.", "The fillings of the 5f orbitals in these states weren't compared, so some of the difference between them may not be a coupling of the spins.", "r²SCAN puts the filled 5f levels of neptunium too high and the empty ones too low, so the real gap may be much wider than r²SCAN's, as it was by 1.5 to 2 eV in our tests of three dioxides."], "caution": "Some of these results are doubtful; see the notes after them.", "structure": {"cell": {"a": 15.253, "b": 8.534, "c": 7.079, "beta": 90.82}, "sites": [["Cd", "4i", 0.1771, 0, 0.606], ["Np", "2a", 0, 0, 0], ["I", "4i", 0.1751, 0, 0.205], ["I", "4i", 0.3451, 0, 0.7226], ["I", "8j", 0.0725, 0.2512, 0.7482]], "relaxed_in": "r²SCAN+rVV10", "starting_structure": "a calculated one from the Alexandria database"}, "values": {"magnetic_order": "antiferromagnetic", "kind_of_order_is_decided_in_this_method": false, "net_moment_μB_per_formula_unit": 0.0, "site_moments_μB": {"Np": [3.21, -3.21], "I1": [0.04, -0.04], "I3": [0.04, -0.04]}, "with_spin_orbit": {"sizes_of_spin_moments_μB": {"Np": 3.05}}, "without_it_on_the_same_k_points": {"sizes_of_spin_moments_μB": {"Np": 3.21}}, "list_of_orders": [{"order": "the ground state's order (spins opposed in none of the Np–Np pairs at 7.14 Å, all at 8.49 Å and half at 8.73 Å)", "energy_meV_per_magnetic_atom": -151}, {"order": "spins opposed in all of the Np–Np pairs at 7.14 Å, all at 8.49 Å and half at 8.73 Å", "energy_meV_per_magnetic_atom": -116}, {"order": "spins opposed in none of the Np–Np pairs at 7.14 Å, none at 8.49 Å and all at 8.73 Å", "energy_meV_per_magnetic_atom": -116}, {"order": "spins opposed in all of the Np–Np pairs at 7.14 Å, none at 8.49 Å and all at 8.73 Å", "energy_meV_per_magnetic_atom": -1.5}, {"order": "parallel spins", "energy_meV_per_magnetic_atom": 0}]}, "ground_state": {"method": "r²SCAN+rVV10", "program": "dft", "energy_above_hull_meV_per_atom": 74}, "notes_on_the_results": {"notes": ["The values with spin–orbit coupling rest on a further run, with no atom moved and the spins started along c. All the others leave it out. A first run with the coupling lost most or all of the spin moments, or their order, so the values with it are from a repeat, which used direct minimisation and ended lower in energy. A small change in an actinide's spin doesn't show that the coupling matters little.", "Its opposed spins lie so far apart that its lead over parallel ones probably comes from another filling of the orbitals, and not from their coupling, so the kind of order isn't decided.", "By their coarse meshes of k-points, the list's energies can be several meV off.", "Spins are parallel out to 7.08 Å, and opposed in all of the Np–Np pairs at 8.53 Å and in half at 8.74 Å. The spins form alternating (110) layers, 7.4 Å apart. With its spins parallel, the net moment is 3.00 μB per formula unit, which counts the spin outside the spheres too.", "This is the lowest state found from ten collinear starts. The list's distances and energies, per Np, are from rougher runs with fewer k-points, on the structure relaxed from parallel spins. With the two compared states relaxed and with the full k-points, this state lies 156 meV per Np below parallel spins. The list leaves out further states, from +150 up.", "The ground state's band edges weren't searched for again with spin–orbit coupling, so its gap with that may be too wide."]}}